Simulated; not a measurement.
{"formula": "La4NiFe3O12", "space_group": "P-1", "property": "relaxed structure and formation energy", "method": {"name": "r²SCAN+U (U = 2.4 eV on Ni and 2.5 eV on Fe)", "program": "dft", "known_error": "On oxides and halides with a U in our tests, it missed measured formation enthalpies by 0.03 eV per atom and volumes by 1% on average. Its competing phases and elements may have used any of our builds. Put on one zero, their energies agreed within 0.13 meV per atom in nine of ten, but about one magnetic run in fifty ended in another state."}, "notes": ["A learned potential took the relaxation's first steps, and DFT finished it. No distortion of lower symmetry was looked for, except any that an order of spins or orbitals brings, so the crystal may be unstable against one.", "The hull is built from a list of measured and predicted phases of these elements, in the same method. Most of those were relaxed by a learned potential and then loosely by DFT, which in a few left the potential's cell as it was.", "The energies of the metals with a U, and of O₂, F₂ and Cl₂, each have a shift that is fitted to measured formation enthalpies.", "The states at the Fermi level are averaged over about 0.1 eV.", "A label such as La1 counts that element's sites, in the structure's order.", "The formation energy is relative to double hcp La, Ni's fitted energy, Fe's fitted energy and O₂'s fitted energy.", "Our list of phases has no other structure of this formula, so none was compared.", "The relaxed crystal is itself among the listed phases, one from the Materials Project.", "r²SCAN+U can choose the wrong magnetic order, or give one to a crystal that really has none."], "caution": "Some of these results are doubtful; see the notes after them.", "structure": {"cell": {"a": 5.538, "b": 5.537, "c": 7.856, "alpha": 89.98, "beta": 89.73, "gamma": 90.06}, "sites": [["La", "2i", 0.0065, 0.4695, 0.248], ["La", "2i", 0.4951, 0.9717, 0.2476], ["Ni", "1a", 0, 0, 0], ["Fe", "1b", 0, 0, 0.5], ["Fe", "1e", 0.5, 0.5, 0], ["Fe", "1h", 0.5, 0.5, 0.5], ["O", "2i", 0.0723, 0.9872, 0.75], ["O", "2i", 0.2139, 0.7141, 0.4608], ["O", "2i", 0.2295, 0.7186, 0.0383], ["O", "2i", 0.2852, 0.2131, 0.4601], ["O", "2i", 0.2821, 0.2274, 0.0392], ["O", "2i", 0.4249, 0.4861, 0.7487]], "relaxed_in": "r²SCAN+U (U = 2.4 eV on Ni and 2.5 eV on Fe)", "before_relaxation": {"source": "a calculated one from the Materials Project", "space_group": "P-1", "cell": {"a": 5.589, "b": 5.599, "c": 7.945, "alpha": 90.1, "beta": 90, "gamma": 90.11}, "sites": [["La", "2i", 0.0095, 0.466, 0.2472], ["La", "2i", 0.4956, 0.9695, 0.2473], ["Ni", "1a", 0, 0, 0], ["Fe", "1b", 0, 0, 0.5], ["Fe", "1e", 0.5, 0.5, 0], ["Fe", "1h", 0.5, 0.5, 0.5], ["O", "2i", 0.0752, 0.9857, 0.7463], ["O", "2i", 0.2174, 0.7167, 0.4557], ["O", "2i", 0.2191, 0.7094, 0.0394], ["O", "2i", 0.2834, 0.2157, 0.4563], ["O", "2i", 0.2917, 0.2167, 0.0391], ["O", "2i", 0.4196, 0.4862, 0.7477]]}}, "values": {"formation_energy_eV_per_atom": -2.746, "energy_above_hull_meV_per_atom": 9, "band_gap_eV": 0.0, "states_at_fermi_level_per_eV_per_atom": 0.07, "unenhanced_sommerfeld_coefficient_mJ_per_K2_per_mol_of_atoms": 0.16, "density_g_per_cm3": 6.71, "volume_Å3_per_atom": 12.04, "magnetic_order": "ferrimagnetic", "kind_of_order_is_decided_in_this_method": true, "net_moment_μB_per_formula_unit": 6.0, "dimensions_of_bonding": 3, "is_polar": false, "nearest_neighbours_Å": {"Fe–O": 1.95, "Ni–O": 2.0, "La–O": 2.4}, "neighbours": {"La1 and La2": "9 O at 2.40 to 3.04 Å [2 more O at 3.15 to 3.24 Å]", "Ni": "6 O (2 at 2.00, 2 at 2.03 and 2 at 2.04 Å) [NiO₆ octahedron]", "Fe1 and Fe3": "6 O at 1.99 to 2.01 Å [FeO₆ octahedron]", "Fe2": "6 O (4 at 1.95 and 2 at 2.02 Å) [FeO₆ octahedron]", "O1": "1 Ni at 2.00 Å, 1 Fe at 2.01 Å (Ni–O–Fe 157°) and 3 La (1 at 2.41, 1 at 2.57 and 1 at 3.04 Å)", "O2 and O4": "2 Fe at 1.99 to 2.01 Å (156° apart) and 3 La at 2.43 to 2.80 Å", "O3 and O5": "1 Fe at 1.95 Å, 1 Ni at 2.03 to 2.04 Å (Fe–O–Ni 158 to 159°) and 3 La at 2.47 to 2.81 Å", "O6": "2 Fe at 2.00 and 2.02 Å (156° apart) and 3 La (1 at 2.40, 1 at 2.57 and 1 at 3.03 Å)"}, "shortest_distances_of_other_pairs_Å": {"La–Ni": 3.25, "La–Fe": 3.26, "La–La": 3.86, "Ni–Fe": 3.91, "Fe–Fe": 3.91}, "lowest_mixture_of_other_formulas": [{"formula": "LaFeO3", "space_group": "Pnma", "share_of_atoms": 0.75, "formation_energy_eV_per_atom": -2.848, "structure_is_from": "the Materials Project"}, {"formula": "LaNiO3", "space_group": "R-3c", "share_of_atoms": 0.25, "formation_energy_eV_per_atom": -2.478, "structure_is_from": "the Materials Project"}], "energy_above_that_mixture_meV_per_atom": 9}, "notes_on_the_results": {"notes": ["Through its 9 O, La1 shares faces with 1 Ni and 1 Fe, edges with 6 La, 1 Ni and 5 Fe, and corners with 6 La. Through its 9 O, La2 shares faces with 2 Fe, edges with 6 La, 2 Ni and 4 Fe, and corners with 6 La. Through its 6 O, Ni shares faces with 2 La, edges with 6 La, and corners with 6 Fe. Through its 6 O, Fe1 shares faces with 2 La, edges with 6 La, and corners with 2 Ni and 4 Fe (Fe–O–Fe 156°). Through its 6 O, Fe2 shares faces with 2 La, edges with 6 La, and corners with 4 Ni and 2 Fe (Fe–O–Fe 156°). Through its 6 O, Fe3 shares faces with 2 La, edges with 6 La, and corners with 6 Fe (Fe–O–Fe 156°).", "Occupations of the d shells' natural orbitals, out of 1 for each spin, with U = 2.5 eV on Fe and 2.4 eV on Ni: Ni, majority 1.00 × 3, 0.95, 0.92 and minority 0.99 × 3, 0.18, 0.17; Fe1, majority 1.00 × 3, 0.99, 0.96 and minority 0.29, 0.26, 0.11, 0.10 × 2; Fe2, majority 1.00 × 3, 0.98, 0.89 and minority 0.29, 0.28, 0.13, 0.12, 0.11; Fe3, majority 1.00 × 3, 0.99, 0.98 and minority 0.28 × 2, 0.10 × 2, 0.09.", "The electrons with a U may settle in several states, and this is the lowest that a search found in this cell.", "Its Fermi level lies about 1.0 eV below a gap of about 0.9 eV, with 1 hole between them for every 20 atoms.", "The crystal comes out as a metal with its U, which suits insulators: a U favours moments, and an order of charges or orbitals that would open a gap can be missed."]}, "run_times": {"relaxation_and_ground_state": ["The learned potential PET-OMat, first guess at the structure, which DFT may not use (20 atoms): 9 s on 4 vCPUs (AMD EPYC).", "r²SCAN+U single point, 44 runs: from 14 s (20 atoms, 36 k-points, spin-polarised) to 97 s (40 atoms, 60 k-points, spin-polarised, light settings) on 16 vCPUs (AMD EPYC), summing to 36 min.", "r²SCAN+U single point, 2 runs (20 atoms, 24 k-points, spin-polarised, light settings): 16 to 24 s each on 4 vCPUs (AMD EPYC).", "r²SCAN+U search for the lowest filling of the orbitals, 2 runs (20 atoms, 12 k-points, spin-polarised, light settings): 20 s to 2.4 min each on 4 vCPUs (AMD EPYC).", "r²SCAN+U relaxation, 4 runs (spin-polarised): from 56 s (20 atoms, 150 k-points, 5 steps) to 7.7 min (40 atoms, 100 k-points, 7 steps) on 16 vCPUs (AMD EPYC), summing to 11 min.", "r²SCAN+U single point with band energies, 2 runs (20 atoms, 378 k-points, spin-polarised): 83 s (bands at 29 k-points) and 2.2 min (bands at 454 k-points) on 16 vCPUs (AMD EPYC).", "Together these used 14 vCPU-hours."]}}